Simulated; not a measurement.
{"fragment": "MoCp", "formula": "MoC5H5", "abbreviations": {"Cp": "cyclopentadienyl, C5H5"}, "face": "Mo(321)", "about": "Part of a network of reactions for the thermal atomic layer deposition of Mo on itself. The slab was cut from the crystal at rev-vdW-DF2's lattice (a = 3.149 Å), and is 8.2 Å thick, with its lowest 45% of atoms held. It has narrow (110) terraces, between close-packed steps. In rev-vdW-DF2's tests of this slab with Cl, CO and an adatom, a finer k-mesh than the energies' moved an energy of adsorption by up to 0.02 eV (0.9%), a wider cell (where the site was the same) by 0.010 eV (0.5%), and more held layers by 0.007 eV (0.4%), where the percentages are of those energies' mean size.", "method": "Plane-wave PAW DFT. rev-vdW-DF2 made the structures and vibrations, from starts that learned potentials proposed, and r²SCAN+rVV10, optB88-vdW and RPBE are single points on those structures. optB88-vdW is close kin to rev-vdW-DF2, so their agreement shows little, and RPBE has no dispersion, so it binds large fragments too weakly. A star marks what is adsorbed. Each fragment is alone in its cell on a clean face, where a film that grows is crowded and rough. Energies are electronic, with no zero-point energy unless they say so. The slab is Mo66, with its lowest 30 atoms held, in a cell of 1.11 nm² by 25 Å, with a dipole correction. Its k-mesh is 2×2 shifted for structures and 3×3 for energies, which are extrapolated from a Gaussian smearing of 0.2 eV. Each energy had a search for lower electronic states. rev-vdW-DF2's also tested for a magnet, and the other methods have spin only where it found one. Free molecules and solids were relaxed in rev-vdW-DF2 too, in cells and meshes of their own, and each method has one cutoff for them and the slab. Atoms count as bonded within 1.22 times the sum of their covalent radii plus 0.1 Å, and hollows of different stacking aren't told apart. Wavenumbers are with the slab held still, so by the reduced mass the stretch of a bond to one of its atoms is too low, by up to about half where that atom is much the lighter.", "search": "The learned potential PET-MAD relaxed 112 starts, which were made by docking it at random sites. It then tried 96 changes to the lowest. Another learned potential relaxed 144 more starts. DFT relaxed 5 of the proposed structures.", "known_errors": ["Against 9 binding energies of H, O and small molecules on Ru, Rh and Ir, derived from measurements, the mean absolute error was 0.33 eV (29% of the mean size) in rev-vdW-DF2, 0.49 (43%) in r²SCAN+rVV10, 0.33 (29%) in optB88-vdW and 0.29 (25%) in RPBE. In rev-vdW-DF2, all of them were too strong. RPBE's error is mostly that of NH₃ and two alkanes, which it binds too weakly or not at all. In rev-vdW-DF2, 7 differences between them of over 0.2 eV (0.61 on average) were 25% off, and 100% had the right sign. So rev-vdW-DF2 missed our pass mark (0.2 eV and 25%, with differences under 50% off and 85% right in sign). Trends between faces are barely tested. No measured case had a halogen, a precursor or a large ligand, or was on Mo or a compound.", "In all 26 whole reactions that were checked against tabulated enthalpies (of metal halides, carbonyls and RuO₄), all four methods put the way from the gaseous precursor to the film too far uphill, by a mean 1.6 to 1.9 eV a molecule (47% to 57% of the mean size). Their spread doesn't show this error, and how it's shared among the steps is unknown.", "A random 75 early fragments were searched again, about three times as hard and from another seed. In rev-vdW-DF2 that found a state over 0.1 eV lower (3% of a mean formation energy) in 6 of them, by at most 0.8 eV. The larger ones among them had had about 50 to 65 starts on PET-MAD, where later ones have 112."], "first_starts_that_became_something_else_on_PET-MAD": {"MoH2(cyclo[CCCHCHCH])*": 1, "Mo(CHCHCHCHCH)*": 1, "MoH(CHCHCHCHC)*": 1}, "formation_energy_eV": {"reaction": "Mo(solid) + 5 CH4(g) → Mo(Cp)* + 7.5 H2(g)", "rev-vdW-DF2": 3.78, "r²SCAN+rVV10": 4.27, "optB88-vdW": 4.0, "RPBE": 5.81, "range": "2.03 eV, 45% of their mean size (0.49 eV without RPBE)", "signs": "agree"}, "in_rev-vdW-DF2": {"bonded": "Mo to 6 Mo; C to 1 Mo (×2); C to 3 Mo (×2); H to 1 Mo (×2)", "bonds_to_the_slab_Å": {"Mo1–Mo(s)": [2.45, 2.68, 2.68, 2.9, 2.9, 3.01], "C2–Mo(s)": [2.26], "C4–Mo(s)": [2.36, 2.4, 2.47], "H5–Mo(s)": [2.12], "C6–Mo(s)": [2.37, 2.41, 2.49], "H7–Mo(s)": [2.1], "C8–Mo(s)": [2.32]}, "own_bonds_Å": {"Mo1–C2": 2.57, "C2–C4": 1.51, "C4–C6": 1.54, "C6–H7": 1.14, "Mo1–C8": 2.52, "C6–C8": 1.51, "Mo1–C10": 2.19, "C2–C10": 1.45, "C8–C10": 1.45}, "bader_charge_e": -1.06, "bader_charges_e": {"Mo1": 0.3, "C2": -0.26, "C4": -0.38, "C6": -0.39, "C8": -0.25, "C10": -0.21}, "work_function_eV": {"clean": 4.45, "with_it": 3.98}, "d_band_centre_of_the_bonded_atoms_when_clean_eV": -0.2, "largest_move_of_a_slab_atom_Å": 0.16, "wavenumbers_cm-1": "116 124 162 187 210 241 260 272 358 515 527 628 686 696 765 813 830 838 918 979 992 1013 1047 1077 1134 1216 1269 1281 2506 2538 2976 3005 3062", "poses_and_their_eV_above_it_on_the_structures_mesh": [["Mo to 6 Mo; C to 1 Mo (×2); C to 3 Mo (×2); H to 1 Mo (×2)", 0.0], ["Mo to 6 Mo", 0.07], ["Mo to 6 Mo", 0.08], ["Mo to 6 Mo; C to 2 Mo (×2); C to 3 Mo; H to 1 Mo; C to 1 Mo (×2)", 0.1], ["Mo to 6 Mo; C to 2 Mo (×3); C to 1 Mo (×2)", 0.55]], "structure_Å": "Mo1 0.00 0.00 0.75; C2 -2.20 0.62 1.92; H3 -2.80 -0.02 2.58; C4 -2.88 1.65 1.05; H5 -3.79 2.11 1.56; C6 -1.83 2.75 0.81; H7 -2.20 3.75 1.20; C8 -0.61 2.30 1.59; H9 0.06 3.05 2.02; C10 -0.92 1.12 2.38; H11 -0.52 0.95 3.38; Mo(s) 1.23 -1.68 -1.42; Mo(s) -0.82 0.19 -1.55; Mo(s) 0.12 2.56 -0.60; Mo(s) 2.13 0.72 -0.70; Mo(s) -0.81 -2.46 0.04; Mo(s) -2.76 -0.54 0.06; Mo(s) -2.80 2.09 -1.38; Mo(s) -4.96 1.28 0.01; Mo(s) -1.83 4.57 -0.70"}, "run_times": ["a search for a fragment's poses with the learned potential PET-MAD (77 atoms): 574 s on 16 vCPUs (AMD EPYC).", "relaxations with a learned potential, and not DFT (77 atoms): 27 s on one shared H100.", "rev-vdW-DF2 relaxation of a slab, 6 runs (66 to 77 atoms): 29 to 657 s each on 16 vCPUs (AMD EPYC, Intel Xeon).", "rev-vdW-DF2 single point on a slab, with a search for lower electronic states, 4 runs (66 to 77 atoms): 16 to 455 s each on 16 vCPUs (AMD EPYC, Intel Xeon).", "r²SCAN+rVV10 single point on a slab, with a search for lower electronic states, 2 runs (66 to 77 atoms): 117 to 162 s each on 16 vCPUs (AMD EPYC).", "optB88-vdW single point on a slab, with a search for lower electronic states, 2 runs (66 to 77 atoms): 36 to 78 s each on 16 vCPUs (AMD EPYC, Intel Xeon).", "RPBE single point on a slab, with a search for lower electronic states, 2 runs (66 to 77 atoms): 34 to 54 s each on 16 vCPUs (AMD EPYC).", "rev-vdW-DF2 force constants of an adsorbate by finite differences in the DFT code, 2 runs (77 atoms): 694 to 826 s each on 16 vCPUs (AMD EPYC, Intel Xeon)."]}